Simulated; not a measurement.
{"formula": "SrMoO4", "space_group": "C2/m", "property": "band gap under pressure", "method": {"name": "r²SCAN, from cells of slightly less and more volume with the shape and atoms relaxed, at 0 K", "program": "dft", "known_error": "In our tests of r²SCAN on nine mostly stiff crystals without moments, the gap's dE/d ln V was on average 1.0 eV from the measured one and its dE/dP 7 meV per GPa, though a soft crystal's error per GPa can be many times that."}, "notes": ["The remaining notes are on the crystal's structure and ground state.", "In a wide-gap oxide of Ti, V, Nb, Ta, Mo or W, the gap in r²SCAN is typically 0 to 15% below the measured edge of absorption, by our tests."], "caution": "Some of these results are doubtful; see the notes after them.", "values": {"gap_slope_with_pressure_meV_per_GPa": -5.9, "gap_slope_with_log_volume_eV": 0.27, "least_direct_gap_slope_with_log_volume_eV": 0.21, "hydrostatic_bulk_modulus_GPa": 45.8}, "measured": ["Measured on SrMoO4 (scheelite, I41/a): bulk modulus 71 GPa (powder, 300 K, high-pressure x-ray diffraction).", "Measured on SrMoO4 (I41/a): bulk modulus 73 GPa (from elastic constants compiled in Landolt-Börnstein)."], "structure": {"cell": {"a": 11.4, "b": 10.529, "c": 7.698, "beta": 99.73}, "sites": [["Sr", "4g", 0, 0.1948, 0], ["Sr", "4i", 0.2219, 0, 0.3614], ["Mo", "4h", 0, 0.2468, 0.5], ["Mo", "4i", 0.266, 0, 0.8927], ["O", "4i", 0.146, 0, 0.0224], ["O", "4i", 0.2045, 0, 0.6688], ["O", "8j", 0.0502, 0.1551, 0.3308], ["O", "8j", 0.1171, 0.3418, 0.6035], ["O", "8j", 0.1485, 0.3631, 0.055]], "relaxed_in": "r²SCAN", "starting_structure": "a guess, made by putting other elements into another crystal's structure, and relaxing or resizing it with learned potentials"}, "ground_state": {"method": "r²SCAN", "program": "dft", "energy_above_hull_meV_per_atom": 100, "band_gap_eV": 4.55, "magnetic_order": "none"}, "notes_on_the_results": {"notes": ["With 2% less and more volume (steps of 0.02 in ln V), and the shape and atoms relaxed, the pressure changes by +0.92 and −0.91 GPa, which is a bulk modulus of 45.8 GPa. Each 1% of volume changes a by 0.18%, b by 0.47% and c by 0.39%, and the angles too.", "The r²SCAN gap changes by −9 meV when squeezed and by +2 meV when stretched, so dE/d ln V is 0.27 eV and dE/dP is −5.9 meV per GPa. The two sides differ, so that slope is rough.", "The least direct gap changes by −6 meV when squeezed and by +2 meV when stretched, so its dE/d ln V is 0.21 eV and its dE/dP is −4.5 meV per GPa. The two sides differ, so that slope is rough.", "A small strain leads to a lower energy, so the structure may be unstable, and these results are for it with its symmetry kept.", "A slope of under 1 eV in the volume is within the method's error, so even its sign is unsure.", "The remaining notes are on the crystal's structure and ground state.", "The crystal lies 100 meV per atom above another structure of this formula, one from the Materials Project in space group I4_1/a."]}, "run_times": {"this_property": ["r²SCAN relaxation in a fixed cell, 9 runs (24 atoms, 80 k-points): from 17 s (3 steps) to 41 s (5 steps) on 16 vCPUs (AMD EPYC), summing to 3.9 min.", "r²SCAN single point with band energies, 3 runs (24 atoms, 24 k-points): from 9 s (bands at 29 k-points) to 12 s (bands at 30 k-points) on 16 vCPUs (AMD EPYC), summing to 33 s.", "Together these used 71 vCPU-minutes."]}}